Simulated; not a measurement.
{"step": "SiCH3* + H* → CH4* + Si*", "face": "NiSi(111)", "about": "Part of a network of reactions for the thermal atomic layer deposition of NiSi on itself. The slab was cut from the crystal at rev-vdW-DF2's lattice (a = 5.156, b = 3.364, c = 5.600 Å), and is 8.2 Å thick, with its lowest 57% of atoms held and Ni and Si outermost. In rev-vdW-DF2 it had the lowest surface energy, by only 1 to 3%, of 39 endings of 9 low-index faces that aren't polar, each in its smallest cell, at chemical potentials midway between those of the film's equilibria with its two neighbouring solids. In rev-vdW-DF2's tests of this slab with Cl, CO and an adatom, a finer k-mesh than the energies' moved an energy of adsorption by up to 0.01 eV (0.8%), a wider cell (where the site was the same) by 0.009 eV (0.7%), and more held layers by 0.03 eV (2.3%), where the percentages are of those energies' mean size.", "method": "Plane-wave PAW DFT in our DFT code. rev-vdW-DF2 made the structures and vibrations, from starts that learned potentials proposed, and r²SCAN+rVV10, optB88-vdW and RPBE are single points on those structures. optB88-vdW is close kin to rev-vdW-DF2, so their agreement shows little, and RPBE has no dispersion, so it binds large fragments too weakly. A star marks what is adsorbed. Each fragment is alone in its cell on a clean face, where a film that grows is crowded and rough. Energies are electronic, with no zero-point energy unless they say so. The slab is Ni42Si48, with its lowest 51 atoms held, in a cell of 1.16 nm² by 25 Å, with a dipole correction. Its k-mesh is 2×2 shifted for structures and 3×3 shifted for energies, which are extrapolated from a Gaussian smearing of 0.2 eV. Each energy had a search for lower electronic states. rev-vdW-DF2's also tested for a magnet, and the other methods have spin only where it found one. Wavenumbers are with the slab held still, so by the reduced mass the stretch of a bond to one of its atoms is too low, by up to about half where that atom is much the lighter. Reactants and products are each at their lowest found, and apart, from runs that aren't among those timed here. Atoms count as bonded within 1.22 times the sum of their covalent radii plus 0.1 Å, and hollows of different stacking aren't told apart.", "search": "The learned potential PET-MAD began 18 scans and 40 guesses with the bonds half made, and refined the lowest, which it also tried at 24 other places. Another learned potential climbed from 32 copies of the lowest tops. DFT tried 4 of the lowest paths, and a lower one may exist. Moves between sites and conformers are taken to be faster than the step. One calculator jumped between all these structures, which is the likely cause of any warning on its trajectory's energy.", "known_errors": ["Against 15 barriers of small molecules on Ru, Rh, Ir and NiAl, derived from measurements (three are those of functionals that match molecular beams, one of them RPBE), the mean absolute error was 0.41 eV (46% of the mean size) in rev-vdW-DF2, 0.50 (55%) in r²SCAN+rVV10, 0.35 (39%) in optB88-vdW and 0.16 (18%) in RPBE. On average rev-vdW-DF2 put the 7 from the gas 0.56 eV (77%) too low, the 5 splittings on the surface 0.29 eV (31%) too low and the 3 recombinations 0.28 eV (22%) too high. In rev-vdW-DF2, 29 differences between them of over 0.2 eV (0.87 on average) were 58% off, and 86% had the right sign. So rev-vdW-DF2 missed our pass mark (0.2 eV and 25%, with differences under 50% off and 85% right in sign). RPBE met it. Trends between faces are barely tested. No measured case had a halogen, a precursor or a large ligand, or was on Mo or a silicide.", "A random 162 steps were searched again on PET-MAD alone, about three times as hard and from another seed. In rev-vdW-DF2 its top was over 0.1 eV lower (about 14% of a typical barrier) in 24, and that much higher in 11. Only 10 of the lower ones were converged saddles that lead to the products, and those were at most 0.5 eV lower.", "As a test of the program alone, VASP made r²SCAN+rVV10 single points on the same structures for 1099 steps of smaller fragments without spin. Its barriers differed from our DFT code's by a mean 0.004 eV (0.6% of their mean size), and by at most 0.03."], "outcome": "The top is a saddle that was converged on DFT's forces, with a negative curvature along its mode. DFT relaxations from its two sides gave the structures before and after it. Those could stop at 0.05 eV/Å, so either may be a shelf and no true minimum.", "top_above_the_reactants_eV": {"rev-vdW-DF2": 2.2, "r²SCAN+rVV10": 2.4, "optB88-vdW": 2.3, "RPBE": 2.28, "range": "0.20 eV, 9% of their mean size (0.20 eV without RPBE)"}, "reaction_energy_eV": {"rev-vdW-DF2": 0.64, "r²SCAN+rVV10": 0.83, "optB88-vdW": 0.63, "RPBE": 0.5, "range": "0.33 eV, 51% of their mean size (0.20 eV without RPBE)", "signs": "agree"}, "rates": {"about": "By transition-state theory, at kT/h over the highest in free energy of the top and the two sides, with no tunnelling, diffusion or count of equivalent paths. Where two fragments meet, a constant is per site, and is to be multiplied by both coverages. The adsorbate's atoms vibrate harmonically on a rigid slab, with imaginary modes and those under 50 cm⁻¹ raised to that, which understates the entropy of what is loosely bound.", "°C": [200, 300, 400], "forward": {"rev-vdW-DF2_zero_point_change_to_the_top_eV": -0.09, "rev-vdW-DF2_prefactor_over_the_top_at_300_°C_per_s": "2.8e+12", "log10_rate_constant_per_s": {"rev-vdW-DF2": [-10.1, -6.1, -3.3], "r²SCAN+rVV10": [-12.2, -7.9, -4.8], "optB88-vdW": [-11.2, -7.0, -4.1], "RPBE": [-11.0, -6.9, -4.0], "range": [2.1, 1.8, 1.5], "range_without_RPBE": [2.1, 1.8, 1.5]}}, "backward": {"rev-vdW-DF2_zero_point_change_to_the_top_eV": -0.13, "rev-vdW-DF2_prefactor_over_the_top_at_300_°C_per_s": "9.2e+09", "log10_rate_constant_per_s": {"rev-vdW-DF2": [-5.2, -2.6, -0.7], "r²SCAN+rVV10": [-5.3, -2.6, -0.8], "optB88-vdW": [-6.3, -3.5, -1.6], "RPBE": [-7.5, -4.5, -2.4], "range": [2.3, 1.9, 1.7], "range_without_RPBE": [1.1, 0.9, 0.9]}}}, "in_rev-vdW-DF2": {"apart": {"SiCH3*": "Si to 2 Ni and 3 Si", "H*": "H to 1 Si", "CH4*": "no bond to the slab", "Si*": "Si to 2 Ni and 3 Si"}, "along_the_path": {"before": {"eV_against_the_top_on_the_structures_mesh": -1.82, "parting_C1–Si5_Å": 1.9, "forming_C1–H6_Å": 2.94, "bonded": "Si to 2 Ni and 3 Si; H to 1 Si"}, "top": {"eV_against_the_top_on_the_structures_mesh": 0.0, "parting_C1–Si5_Å": 2.22, "forming_C1–H6_Å": 1.4, "bonded": "Si to 2 Ni and 3 Si; H to 1 Si"}, "after": {"eV_against_the_top_on_the_structures_mesh": -1.55, "parting_C1–Si5_Å": 3.95, "forming_C1–H6_Å": 1.1, "bonded": "Si to 3 Ni and 3 Si"}}, "at_the_top": {"bonds_to_the_slab_Å": {"Si5–Si(s)": [2.37, 2.38, 2.43], "Si5–Ni(s)": [2.43, 2.61], "H6–Si(s)": [1.85]}, "own_bonds_Å": {"C1–H2": 1.1, "C1–H3": 1.1, "C1–H4": 1.12, "C1–Si5": 2.22, "C1–H6": 1.4}, "bader_charge_e": 0.04, "bader_charges_e": {"C1": -0.42, "H2": 0.06, "H3": 0.05, "H4": 0.04, "Si5": 0.29, "H6": 0.02}, "work_function_eV": {"clean": 4.92, "with_it": 4.48}, "d_band_centre_of_the_bonded_atoms_when_clean_eV": -2.1, "largest_move_of_a_slab_atom_Å": 0.27, "wavenumbers_cm-1": "1349i 114 153 211 258 293 313 389 526 689 983 1116 1310 1379 1422 2791 2942 3035", "structure_Å": "C1 0.00 0.00 2.29; H2 -0.46 0.99 2.45; H3 0.87 -0.18 2.94; H4 -0.78 -0.70 2.66; Si5 -0.33 -1.34 0.55; H6 0.76 0.52 1.24; Ni(s) 0.89 -0.60 -1.41; Si(s) -1.18 0.43 -0.79; Si(s) -1.47 -3.36 -0.17; Ni(s) -2.83 -1.35 -0.21; Si(s) 1.79 -2.28 0.06; Si(s) 1.85 1.14 -0.13"}}, "run_times": ["a search for a fragment's poses with the learned potential PET-MAD (95 atoms): 245 s on 16 vCPUs (AMD EPYC).", "a search for a step's saddles with the learned potential PET-MAD (96 atoms): 1,911 s on 16 vCPUs (AMD EPYC).", "rev-vdW-DF2 search for a saddle and its ends in our DFT code, with the learned potential PET-MAD choosing the steps, 2 runs (96 atoms): 429 to 951 s each on 16 vCPUs (AMD EPYC).", "rev-vdW-DF2 relaxation of a slab in our DFT code (90 atoms): 40 s on 16 vCPUs (AMD EPYC).", "rev-vdW-DF2 single point on a slab in our DFT code, with a search for lower electronic states, 3 runs (90 to 96 atoms): 27 to 288 s each on 16 vCPUs (AMD EPYC).", "r²SCAN+rVV10 single point on a slab in our DFT code, with a search for lower electronic states, 2 runs (90 to 96 atoms): 126 to 229 s each on 16 vCPUs (AMD EPYC).", "optB88-vdW single point on a slab in our DFT code, with a search for lower electronic states, 2 runs (90 to 96 atoms): 44 to 72 s each on 16 vCPUs (AMD EPYC).", "RPBE single point on a slab in our DFT code, with a search for lower electronic states, 2 runs (90 to 96 atoms): 29 to 65 s each on 16 vCPUs (AMD EPYC).", "searches for saddles and their ends with a learned potential, and not DFT (96 atoms): 11 s on one shared H100.", "rev-vdW-DF2 force constants of an adsorbate by finite differences in our DFT code (96 atoms): 640 s on 16 vCPUs (AMD EPYC)."]}